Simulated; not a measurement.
{"formula": "MgZr3PdPt2In2", "space_group": "Amm2", "property": "surface energy and work function", "of": {"face": "(0 1 0)", "termination": "Zr, with Pt at 0.48 Å beneath it as cut"}, "method": {"name": "r²SCAN on a slab", "program": "dft", "known_error": "In our r²SCAN tests, work functions were 0.2 eV too low on average and up to 0.7 (37 faces of 16 crystals), and five elements' mean surface energies within 21% of measurement; compounds' are untested."}, "notes": ["The surface stress is rough: in our test on one face of a metal, it went from 0.8 to 1.9 N/m with the mesh and the thickness.", "The cut breaks 15.1 Zr–In (3.07 Å), 15.1 Zr–Pt (3.00 Å) and 7.6 Pt–In (2.83 Å) bonds per nm², for the two new faces together.", "The slab is bare and stoichiometric. A learned potential (PET-OMat) chose its cut and starting positions, from which r²SCAN relaxed it. A reconstruction may have been missed, and no other thickness was tried.", "The values leave out spin–orbit coupling."], "structure": {"cell": {"a": 3.575, "b": 13.133, "c": 7.392}, "sites": [["Mg", "2a", 0, 0, 0], ["Zr", "2b", 0.5, 0, 0.3338], ["Zr", "4e", 0.5, 0.1997, 0.9545], ["Pd", "2b", 0.5, 0, 0.7464], ["Pt", "4d", 0, 0.1629, 0.2378], ["In", "4d", 0, 0.1329, 0.6154]], "relaxed_in": "r²SCAN", "starting_structure": "a calculated one from the Open Quantum Materials Database", "slab": {"atoms": 18, "thickness_A": 13.1, "surface_cell": {"a": 3.57, "b": 7.39, "gamma": 90.0}}}, "values": {"surface_energy_J_per_m2": 1.73, "work_function_eV": 4.06, "tensile_surface_stress_averaged_over_directions_N_per_m": 1.5, "outer_atoms_move_out_from_slab_middle_A": {"Zr": -0.27}}, "ground_state": {"method": "r²SCAN", "program": "dft", "energy_above_hull_meV_per_atom": 21, "magnetic_order": "none"}, "run_times": {"this_property": ["The learned potential PET-OMat, first guess at the structure, which DFT may not use (9 atoms): 7 s on 4 vCPUs (AMD EPYC).", "The learned potential PET-OMat, screening and relaxations of candidate slabs, 3 runs (at most 112 atoms): from 37 s (1 face) to 4.5 min (12 faces) on 16 vCPUs (AMD EPYC), summing to 5.9 min.", "r²SCAN relaxation in a fixed cell, 5 runs (cell with vacuum): from 16 s (18 atoms, 55 k-points, 5 steps) to 8.6 min (72 atoms, 15 k-points, 6 steps) on 16 vCPUs, summing to 14 min.", "r²SCAN single point, 10 runs: from 21 s (9 atoms, 1,280 k-points) to 2.5 min (72 atoms, 28 k-points, cell with vacuum) on 16 vCPUs, summing to 14 min.", "Together these used 9.1 vCPU-hours.", "These runs were for 5 cuts of its faces together."]}}